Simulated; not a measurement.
{"step": "CH2NH2* → CHNH2* + H*", "face": "Ni(111)", "about": "Part of a network of reactions for the thermal atomic layer deposition of Ni on itself. The slab was cut from the crystal at rev-vdW-DF2's lattice (a = 3.497 Å), and is 6.1 Å thick, with its lowest 50% of atoms held. It's a magnet in rev-vdW-DF2, with up to 0.7 μB on an atom, and the learned potentials that proposed its structures take no spin. In rev-vdW-DF2's tests of this slab with Cl, CO and an adatom, a finer k-mesh than the energies' moved an energy of adsorption by up to 0.01 eV (0.8%), a wider cell (where the site was the same) by 0.007 eV (0.4%), and more held layers by 0.01 eV (0.6%), where the percentages are of those energies' mean size. r²SCAN+rVV10 makes the clean slab a stronger magnet than rev-vdW-DF2 does (0.81 μB an atom against 0.65), and can stand apart on it: counted from CH₄ and H₂, it puts a C atom 0.48 eV higher, against at most 0.13 on the pure metals without spin.", "method": "Plane-wave PAW DFT in our DFT code. rev-vdW-DF2 made the structures and vibrations, from starts that learned potentials proposed, and r²SCAN+rVV10, optB88-vdW and RPBE are single points on those structures. optB88-vdW is close kin to rev-vdW-DF2, so their agreement shows little, and RPBE has no dispersion, so it binds large fragments too weakly. A star marks what is adsorbed. Each fragment is alone in its cell on a clean face, where a film that grows is crowded and rough. Energies are electronic, with no zero-point energy unless they say so. The slab is Ni64, with its lowest 32 atoms held, in a cell of 0.85 nm² by 22.5 Å, with a dipole correction. Its k-mesh is 2×2 shifted for structures and 3×3 shifted for energies, which are extrapolated from a Gaussian smearing of 0.2 eV. Each energy had a search for lower electronic states. rev-vdW-DF2's also tested for a magnet, and the other methods have spin only where it found one. Wavenumbers are with the slab held still, so by the reduced mass the stretch of a bond to one of its atoms is too low, by up to about half where that atom is much the lighter. Reactants and products are each at their lowest found, and apart, from runs that aren't among those timed here. Atoms count as bonded within 1.22 times the sum of their covalent radii plus 0.1 Å, and hollows of different stacking aren't told apart.", "search": "The learned potential PET-MAD began 18 scans and 40 guesses with the bonds half made, and refined the lowest, which it also tried at 24 other places. Another learned potential climbed from 32 copies of the lowest tops. DFT tried 1 of the lowest paths, and a lower one may exist. Moves between sites and conformers are taken to be faster than the step. One calculator jumped between all these structures, which is the likely cause of any warning on its trajectory's energy.", "known_errors": ["Against 15 barriers of small molecules on Ru, Rh, Ir and NiAl, derived from measurements (three are those of functionals that match molecular beams, one of them RPBE), the mean absolute error was 0.41 eV (46% of the mean size) in rev-vdW-DF2, 0.50 (55%) in r²SCAN+rVV10, 0.35 (39%) in optB88-vdW and 0.16 (18%) in RPBE. On average rev-vdW-DF2 put the 7 from the gas 0.56 eV (77%) too low, the 5 splittings on the surface 0.29 eV (31%) too low and the 3 recombinations 0.28 eV (22%) too high. In rev-vdW-DF2, 29 differences between them of over 0.2 eV (0.87 on average) were 58% off, and 86% had the right sign. So rev-vdW-DF2 missed our pass mark (0.2 eV and 25%, with differences under 50% off and 85% right in sign). RPBE met it. Trends between faces are barely tested. No measured case had a halogen, a precursor or a large ligand, or was on Mo or a silicide.", "A random 162 steps were searched again on PET-MAD alone, about three times as hard and from another seed. In rev-vdW-DF2 its top was over 0.1 eV lower (about 14% of a typical barrier) in 24, and that much higher in 11. Only 10 of the lower ones were converged saddles that lead to the products, and those were at most 0.5 eV lower.", "As a test of the program alone, VASP made r²SCAN+rVV10 single points on the same structures for 1099 steps of smaller fragments without spin. Its barriers differed from our DFT code's by a mean 0.004 eV (0.6% of their mean size), and by at most 0.03."], "outcome": "The top is a saddle that was converged on DFT's forces, with a negative curvature along its mode. DFT relaxations from its two sides gave the structures before and after it. Those could stop at 0.05 eV/Å, so either may be a shelf and no true minimum.", "top_above_the_reactants_eV": {"rev-vdW-DF2": 0.59, "r²SCAN+rVV10": 0.54, "optB88-vdW": 0.69, "RPBE": 0.74, "range": "0.20 eV, 31% of their mean size (0.15 eV without RPBE)"}, "reaction_energy_eV": {"rev-vdW-DF2": -0.01, "r²SCAN+rVV10": -0.04, "optB88-vdW": 0.08, "RPBE": 0.14, "range": "0.18 eV, of values near zero (0.12 eV without RPBE)", "signs": "differ"}, "rates": {"about": "By transition-state theory, at kT/h over the highest in free energy of the top and the two sides, with no tunnelling, diffusion or count of equivalent paths. Where two fragments meet, a constant is per site, and is to be multiplied by both coverages. The adsorbate's atoms vibrate harmonically on a rigid slab, with imaginary modes and those under 50 cm⁻¹ raised to that, which understates the entropy of what is loosely bound.", "°C": [200, 300, 400], "forward": {"rev-vdW-DF2_zero_point_change_to_the_top_eV": -0.16, "rev-vdW-DF2_prefactor_over_the_top_at_300_°C_per_s": "3.5e+12", "log10_rate_constant_per_s": {"rev-vdW-DF2": [8.0, 8.8, 9.4], "r²SCAN+rVV10": [8.5, 9.2, 9.8], "optB88-vdW": [6.9, 7.9, 8.7], "RPBE": [6.3, 7.5, 8.3], "range": [2.2, 1.7, 1.5], "range_without_RPBE": [1.6, 1.3, 1.1]}}, "backward": {"rev-vdW-DF2_zero_point_change_to_the_top_eV": -0.01, "rev-vdW-DF2_prefactor_over_the_top_at_300_°C_per_s": "1.2e+13", "log10_rate_constant_per_s": {"rev-vdW-DF2": [6.8, 7.9, 8.7], "r²SCAN+rVV10": [6.9, 8.0, 8.8], "optB88-vdW": [6.6, 7.8, 8.6], "RPBE": [6.8, 7.9, 8.7], "range": [0.3, 0.2, 0.2], "range_without_RPBE": [0.3, 0.2, 0.2]}}}, "in_rev-vdW-DF2": {"apart": {"CH2NH2*": "C to 1 Ni; N to 1 Ni", "CHNH2*": "C to 2 Ni; N to 1 Ni", "H*": "H to 3 Ni"}, "along_the_path": {"before": {"eV_against_the_top_on_the_structures_mesh": -0.58, "parting_C1–H3_Å": 1.11, "bonded": "C to 2 Ni; N to 1 Ni"}, "top": {"eV_against_the_top_on_the_structures_mesh": 0.0, "parting_C1–H3_Å": 1.71, "bonded": "C to 2 Ni; H to 1 Ni; N to 1 Ni"}, "after": {"eV_against_the_top_on_the_structures_mesh": -0.57, "parting_C1–H3_Å": 2.81, "bonded": "C to 2 Ni; H to 3 Ni; N to 1 Ni"}}, "at_the_top": {"bonds_to_the_slab_Å": {"C1–Ni(s)": [1.91, 1.93], "H3–Ni(s)": [1.49], "N4–Ni(s)": [1.97]}, "own_bonds_Å": {"C1–H2": 1.1, "C1–N4": 1.47, "N4–H5": 1.03, "N4–H6": 1.03}, "bader_charge_e": -0.22, "bader_charges_e": {"C1": 0.01, "H2": 0.05, "H3": -0.06, "N4": -0.99, "H5": 0.38, "H6": 0.38}, "work_function_eV": {"clean": 5.33, "with_it": 4.25}, "d_band_centre_of_the_bonded_atoms_when_clean_eV": -1.46, "moment_of_the_cell_μB": {"clean": 41.45, "with_it": 40.2}, "largest_move_of_a_slab_atom_Å": 0.12, "wavenumbers_cm-1": "821i 157 180 313 384 462 512 570 787 911 954 1078 1197 1538 1856 2937 3309 3394", "structure_Å": "C1 0.00 0.00 1.55; H2 0.23 0.70 2.37; H3 -1.67 0.38 1.53; N4 -0.02 -1.41 1.98; H5 0.80 -1.66 2.55; H6 -0.88 -1.69 2.46; Ni(s) -1.22 0.28 0.11; Ni(s) 1.25 0.26 0.09; Ni(s) 0.05 -1.96 0.09"}}, "run_times": ["a search for a fragment's poses with the learned potential PET-MAD (70 atoms): 117 s on 16 vCPUs (AMD EPYC).", "a search for a step's saddles with the learned potential PET-MAD (70 atoms): 918 s on 16 vCPUs (AMD EPYC).", "rev-vdW-DF2 search for a saddle and its ends in our DFT code, with the learned potential PET-MAD choosing the steps (70 atoms): 450 s on 16 vCPUs (AMD EPYC).", "rev-vdW-DF2 relaxation of a slab in our DFT code (64 atoms): 78 s on 16 vCPUs (AMD EPYC).", "rev-vdW-DF2 single point on a slab in our DFT code, with a search for lower electronic states, 3 runs (64 to 70 atoms): 145 to 206 s each on 16 vCPUs (AMD EPYC, Intel Xeon).", "r²SCAN+rVV10 single point on a slab in our DFT code, with a search for lower electronic states, 2 runs (64 to 70 atoms): 550 to 1,253 s each on 16 vCPUs (AMD EPYC, Intel Xeon).", "optB88-vdW single point on a slab in our DFT code, with a search for lower electronic states, 2 runs (64 to 70 atoms): 158 to 460 s each on 16 vCPUs (AMD EPYC, Intel Xeon).", "RPBE single point on a slab in our DFT code, with a search for lower electronic states, 2 runs (64 to 70 atoms): 184 to 316 s each on 16 vCPUs (Intel Xeon).", "searches for saddles and their ends with a learned potential, and not DFT (70 atoms): 22 s on one shared H100.", "rev-vdW-DF2 force constants of an adsorbate by finite differences in our DFT code (70 atoms): 732 s on 16 vCPUs (AMD EPYC)."]}